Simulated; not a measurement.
{"formula": "Ca2YCu", "space_group": "P4mm", "property": "optical response and colour of a metal", "method": {"name": "r²SCAN", "program": "dft", "known_error": "In our tests on 21 metals, its reflectance near 633 nm missed the measured one by 4 percentage points in the median, but by 19 to 28 in copper, TiN and AuAl₂, and in an earlier test by 38 in VN."}, "notes": ["The spectrum is that of independent particles, without local fields or spin–orbit coupling. The free electrons' damping isn't calculated, but taken as 0.1 eV. The transitions between bands are smeared by 0.1 eV, and their lifetimes, which would smooth peaks and dips, are left out.", "A reflectance is a flat surface's at normal incidence, and the colour is that of its mirror reflection in daylight. They and ε are means over polarisations. The film is free-standing and has that mean ε, and the sunlight is AM1.5G. The sphere is far smaller than the wavelength, and a value for a range is a mean over photon energy.", "r²SCAN puts the filled d bands of Cu too high, so any transitions from them begin too low, in a true metal by some tenths of an eV. These are the figures of the magnetic order that is given, and can change much with that order. The plasma energy and colour can be far off if the moments are false.", "The lowest plasmon is taken as the first energy at which ε₁ rises through zero with an ε₂ under 2, or under 5 if that zero is sharp. The strongest peak of energy loss can lie far higher. Over 8 eV ε₁ often grazes zero, so the plasmon can be many eV wide, and another zero could have counted. Its energy hasn't been tested against measurement.", "The remaining notes are on the crystal's structure and ground state.", "r²SCAN can give a metal moments that are too large, or that the real one lacks, and can choose the wrong order."], "caution": "The crystal's structure or ground state is in some doubt; see the notes after the results.", "structure": {"cell": {"a": 3.587, "c": 9.479}, "sites": [["Ca", "1a", 0, 0, 0], ["Ca", "1b", 0.5, 0.5, 0.3371], ["Y", "1a", 0, 0, 0.646], ["Cu", "1b", 0.5, 0.5, 0.7984]], "relaxed_in": "r²SCAN", "starting_structure": "a calculated one from the Alexandria database"}, "values": {"unscreened_plasma_energy_of_free_electrons_eV": 2.93, "least_unscreened_plasma_energy_over_polarisations_eV": 2.85, "polarisation_of_plasmon_and_onset": "none, as they are those of the mean ε", "lowest_plasmon_eV": 10.33, "interband_onset_eV": null, "reflectance_percent": {"450 nm": 50, "550 nm": 61, "633 nm": 67, "650 nm": 67}, "permittivity_at_633_nm": {"ε1": -10, "ε2": 11}, "interband_ε2": {"0.5 eV": 45, "0.75 eV": 60, "1 eV": 31, "1.25 eV": 21, "1.5 eV": 14, "2 eV": 9.9, "3 eV": 3.7, "5 eV": 4.6}, "plasmonic_quality_−ε1/ε2_at_633_nm": 0.91, "colour_CIELAB": {"L*": 82, "a*": 3, "b*": 11, "C*": 12}, "sunlight_absorbed_by_an_opaque_piece_percent": 39, "daylight_through_a_10_nm_film_percent": 48, "width_of_hyperbolic_range_eV": 0.0, "absorption_of_a_small_sphere_in_water_um2_per_um3": {"400 to 700 nm": 42, "700 to 1350 nm": 7.2}, "mean_interband_ε2_from_800_to_2500_nm": 36}, "ground_state": {"method": "r²SCAN", "program": "dft", "energy_above_hull_meV_per_atom": 87, "magnetic_order": "ferromagnetic", "kind_of_order_is_decided_in_this_method": false}, "notes_on_the_results": {"notes": ["The free electrons' plasma energy is 2.93 eV (2.8 across c and 3.1 along c). The mean ε₁ first rises through zero at 0.42 eV, but with an ε₂ of 46 that is too damped to count as a plasmon. The lowest zero that is sharp, or has little loss, is the plasmon at 10.33 eV.", "Up to 8 eV, the mean ε₂ of the transitions between bands has local peaks of 68 at 0.7 eV, 4.6 at 5.0 eV and 4.2 at 6.4 eV. It is already over 1 at 0.3 eV, the lowest energy that is looked at, so no onset is given. A clear window, in which it stays under 1 just above the plasmon, is looked for only where the plasmon lies under 5 eV.", "At 633 nm, depending on the polarisation, it reflects 69% across c and 64% along c, a contrast of 5 points.", "Between 0.5 and 5 eV, a small sphere of it in water absorbs with its most prominent peak at 2.96 eV, where its cross-section for each volume is 75 μm² per μm³ and ε is −3.0 + 4.1i for the polarisation that absorbs most. The sphere's plasmon needs ε₁ near −3.5 and a small ε₂.", "From 3.12 eV to 3.54 eV, ε₁ is negative for one polarisation and positive for another, and that is the widest of several such stretches. But to count as hyperbolic it has to be larger in size than ε₂ in both, and no such range is 0.05 eV wide. Within that stretch it comes nearest at 3.24 eV, where ε is −1.5 + 3.4i across c and 0.54 + 3.9i along c.", "The remaining notes are on the crystal's structure and ground state.", "The magnetic order is undecided, since no order with opposed spins was tried."]}, "run_times": {"this_property": ["r²SCAN single point with independent-particle optics (4 atoms, 1,690 k-points, 845-point k-mesh for the optics, 75 bands, k·p interpolation between the k-points, spin-polarised): 2.5 min on 4 vCPUs (Intel Xeon)."]}}